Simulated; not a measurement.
{"material": "amorphous In₅₁Zn₄₉ oxide", "nominal_atomic_percent": {"In": 22.62, "O": 55.65, "Zn": 21.73}, "how_its_cells_were_made": "The learned potential PET-MAD-S 1.6 cooled 6 melts of about 97 atoms (starting temperature 2900 to 3500 K) at 63 to 210 K/ps, with its pressure corrected to DFT's, to 45% of their starting temperature, and then to 300 K in a few ps. VASP, in r²SCAN+rVV10 without spin, then relaxed each glass's atoms and volume at 0 K. Springs kept the hot anions from pairing. So fast a quench leaves more disorder than a real glass has, and the composition may really crystallise or unmix.", "cell": "Number 3 of 6. One cell's values scatter about the glass's.", "atoms_in_the_cell": {"In": 22, "O": 55, "Zn": 22}, "structure": {"method": "A learned potential's quench, last relaxed in r²SCAN+rVV10 by our DFT code.", "cubic_cell_side_angstrom": 10.847, "positions_angstrom": {"In": [[0.08, 8.63, 9.73], [0.62, 1.07, 2.03], [7.71, 10.06, 7.73], [10.06, 2.33, 4.52], [7.89, 8.23, 10.52], [5.48, 8.94, 2.37], [8.63, 10.58, 1.84], [3.17, 6.75, 3.58], [7.79, 5.2, 10.12], [7.81, 4.6, 4.88], [10.79, 4.79, 9.62], [4.29, 0.84, 8.35], [5.33, 6.02, 8.15], [4.66, 9.43, 6.03], [4.72, 3.8, 5.89], [3.05, 6.61, 0.32], [6.73, 1.43, 5.36], [3.65, 0.81, 3.53], [10.29, 4.43, 1.95], [8.47, 6.89, 7.37], [2.4, 6.64, 7.06], [1.82, 1.67, 6.42]], "O": [[1.96, 1.18, 0.44], [10.83, 0.83, 6.04], [9.88, 0.97, 0.69], [4.57, 7.07, 1.79], [8.14, 1.17, 8.65], [4.64, 8.2, 4.21], [10.43, 6.66, 10.51], [3.3, 2.32, 5.12], [4.37, 7.48, 6.77], [8.79, 3.62, 3.23], [4.22, 10.49, 1.77], [0.74, 3.43, 5.63], [9.5, 8.94, 0.79], [3.45, 2.57, 2.38], [8.76, 3.71, 0.34], [5.55, 2.11, 7.04], [7.51, 9.02, 2.93], [1.92, 6.15, 2.01], [0.47, 10.52, 8.94], [8.95, 8.67, 8.65], [7.03, 1.07, 1.79], [6.19, 9.37, 0.16], [0.71, 3.89, 0.43], [7.02, 6.93, 9.0], [3.44, 10.14, 9.51], [6.01, 4.05, 1.42], [2.54, 2.09, 8.36], [1.2, 5.1, 8.02], [6.35, 5.33, 6.32], [5.31, 0.03, 4.6], [8.52, 2.79, 5.93], [4.13, 7.1, 9.53], [1.71, 0.05, 3.55], [6.2, 4.25, 9.19], [10.11, 6.37, 2.76], [3.33, 4.44, 10.52], [6.15, 3.18, 4.37], [3.07, 10.68, 6.71], [10.54, 2.66, 8.79], [7.28, 8.2, 6.21], [9.1, 5.13, 8.39], [3.74, 4.87, 7.36], [10.05, 8.66, 4.61], [9.43, 5.82, 5.75], [5.65, 9.99, 7.91], [1.7, 8.47, 0.44], [1.73, 6.74, 5.08], [3.81, 4.84, 4.15], [0.65, 2.98, 3.0], [8.08, 0.0, 5.87], [5.34, 1.72, 9.99], [7.01, 6.2, 3.7], [1.26, 8.01, 8.04], [7.61, 6.55, 0.9], [9.82, 0.53, 3.4]], "Zn": [[8.23, 9.21, 4.8], [1.0, 1.37, 9.6], [5.95, 6.99, 5.23], [6.1, 5.91, 1.97], [10.57, 4.58, 6.78], [2.7, 10.17, 0.46], [2.69, 3.97, 8.71], [0.34, 7.34, 1.41], [10.72, 6.89, 4.63], [2.17, 3.64, 4.07], [9.23, 2.03, 10.15], [5.65, 0.48, 0.57], [2.42, 3.13, 0.87], [5.04, 3.54, 10.65], [0.19, 10.25, 4.64], [4.89, 3.67, 2.94], [7.59, 2.89, 1.82], [6.72, 2.48, 8.58], [4.9, 8.86, 9.5], [8.4, 7.25, 2.66], [9.58, 1.67, 7.34], [2.02, 9.75, 8.05]]}}, "density": {"method": "The volume that VASP's r²SCAN+rVV10 gave after the learned potential's quench.", "known_error": "It was 4% from the measured density (root mean square) in 45 oxide glasses and dense films.", "g_per_cm3": 6.3}, "thermal_conductivity": {"method": "Calculated by the harmonic theory of Allen and Feldman, in r²SCAN+rVV10 without spin, by our plane-wave PAW DFT code. That relaxed the cell's atoms again at its volume, to 0.003 eV/Å, and found its force constants by perturbation theory, at 500 eV and Γ. They were interpolated to 4×4×4 wavevectors, with the long-ranged forces of the Born charges. A mode's diffusivity sums its couplings to the others by the heat flux, and we gave that sum's delta function a Gaussian's standard deviation of 0.97 meV, which is four spacings of the lower half of the modes. The modes have Bose–Einstein statistics, and the structure is frozen at every temperature. Anharmonicity, the long free paths of sound waves, any electrons' heat and a film's interfaces are left out.", "known_error": "It usually reads low, and it failed its check on films. For about 55 bulk oxide glasses at room temperature, it gave a median 0.8 of the measured value, and 0.65 to 1.1 for eight in ten. About a quarter of those were measured as diffusivities, which we multiplied by our own heat capacities. For 19 oxide and nitride films the median was 0.8 too, but that range was 0.5 to 1.6, and it predicted the changes between one laboratory's films no better than assuming none. In–Zn and In–Ga–Zn oxides read 0.45 to 0.75, and no oxide of Hf or Zr could be checked. Other temperatures are nearly unchecked, and the cold values can be much lower still, as Si₃N₄'s was at 100 K.", "cautions": ["Some of these results are doubtful; see the notes after them."], "at_300_k_w_per_m_k": 0.791, "along_x_y_and_z_at_300_k_w_per_m_k": [0.808, 0.779, 0.787], "by_temperature_w_per_m_k": {"100 K": 0.479, "150 K": 0.609, "200 K": 0.695, "250 K": 0.752, "300 K": 0.791, "400 K": 0.838, "500 K": 0.862, "600 K": 0.876}, "notes_on_the_results": {"cautions": ["In this cell, the Bragg reflections are near or over our limit for a glass, so there may be some crystalline order."]}}, "dielectric_response": {"method": "Perturbation theory in r²SCAN+rVV10 by our DFT code, on a shifted 2×2×2 mesh, with the ions' part from the harmonic modes at Γ. One soft mode can dominate that part in a cell.", "known_error": "These weren't themselves checked against measurements. In 356 oxide cells both constants were a median 2% above those of a method in VASP, whose static constant erred by about 25% against measured oxides. That one was 1.6 to 1.8 times too high for five of nine films with much La or Zr, and only 0.4 to 0.6 of the four highest measured constants, those of Nb₂O₅, SrTa₂O₆, LaLuO₃ and a bismuth borate.", "electronic_dielectric_constant": 4.51, "static_dielectric_constant": 14.1, "mean_born_charges_e": {"In": 3.18, "O": -2.12, "Zn": 2.13}}, "notes_on_the_results": {"remarks": ["2 of the 6 melts showed Bragg peaks at first, and ended amorphous only when cooled again, faster."]}, "run_times": ["r²SCAN+rVV10 relaxation, perturbation theory with a field and Allen–Feldman sums in our DFT code (99 atoms): 798 s on 16 vCPUs (AMD EPYC)."]}